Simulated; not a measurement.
{"formula": "Cu2HgGeTe2S2", "space_group": "Fmm2", "property": "phonon spectrum", "method": {"name": "harmonic phonons by finite displacements in r²SCAN", "program": "The DFT code for the forces and phonopy 4.13 for the dynamical matrices, with our own scripts for the force constants, their interpolation and the sums", "known_error": "In our tests on crystals that r²SCAN makes metals without moments, the entropy at 298 K was typically 2% from the measured one and at worst 13% too low (13 crystals), the highest optical frequency at Γ, without any longitudinal shift, typically 4% and at worst 14% (14), and the zone's boundary wasn't tested. Those tests had phonopy's usual interpolation, and not this one, which hasn't been tested against measurement. It's least sure for the softest sound waves, which it can make too stiff or too soft, and so for the displacements, above all in layers, chains or molecules."}, "notes": ["The force constants are from frozen waves at 5 distinct wavevectors, on a superlattice that is at least 11 Å across. The softest waves were calculated again with more k-points. One further wave was calculated apart, and the interpolation doesn't use it.", "The electrons are smeared by 0.15 eV, which weakens any anomaly that comes from the Fermi surface.", "The sums over the modes are given whether or not the crystal survives to each temperature, and leave out anharmonicity, thermal expansion and the electrons' part.", "The k-points can move a metal's low modes far: in our tests a denser mesh raised one by half in one metal, and made a large imaginary one real in another.", "An instability that the Fermi surface causes between the calculated wavevectors could be missed, as could a weak one to a uniform strain.", "The Debye temperature is that of a Debye spectrum with the same mean frequency, and can lie far from the usual one, which rests on the sound waves.", "Wavevectors q are in the reciprocal axes of the conventional cell.", "The values leave out spin–orbit coupling.", "The remaining notes are on the crystal's structure and ground state.", "r²SCAN puts Cu's and Ag's filled d levels too high, so such a compound's gap is typically 0.6 to 1.1 eV too narrow, and can close."], "caution": "Some of these results are doubtful; see the notes after them.", "values": {"has_imaginary_modes": null, "highest_frequency_cm-1": 328, "optical_frequencies_at_gamma_cm-1": [18, 41, 48, 64, 86, 87, 126, 128, 131, 149, 154, 156, 164, 206, 208, 225, 227, 234, 262, 312, 315], "frequencies_at_zone_boundary_cm-1": {"q = (0, 0, 1)": [6, 34, 40, 43, 58, 58, 71, 88, 97, 110, 133, 134, 151, 154, 157, 169, 194, 197, 215, 234, 257, 260, 320, 321], "q = (1, 0, 0)": [19, 34, 34, 36, 55, 56, 57, 76, 113, 122, 123, 131, 143, 155, 155, 162, 204, 205, 228, 230, 245, 267, 311, 328], "q = (0, 1, 0)": [23, 31, 33, 38, 57, 58, 71, 77, 114, 121, 127, 140, 145, 155, 159, 163, 199, 200, 216, 234, 235, 271, 313, 321], "q = (1/2, 1/2, 1/2)": [26, 33, 44, 53, 60, 65, 79, 84, 102, 111, 124, 131, 141, 155, 164, 165, 194, 196, 219, 237, 252, 262, 312, 324]}, "dispersion_cm-1": {"(ζ, 0, 0)": {"ζ = 0": [0, 0, 0, 18, 41, 48, 64, 86, 87, 126, 128, 131, 149, 154, 156, 164, 206, 208, 225, 227, 234, 262, 312, 315], "ζ = 1/4*": [12, 17, 28, 39, 41, 50, 64, 83, 87, 126, 127, 132, 149, 149, 161, 165, 201, 207, 225, 230, 237, 262, 312, 317], "ζ = 1/2*": [20, 29, 35, 43, 55, 60, 70, 75, 88, 124, 125, 135, 146, 148, 163, 164, 198, 204, 226, 233, 241, 265, 311, 321], "ζ = 3/4*": [21, 33, 35, 46, 48, 59, 65, 75, 103, 122, 125, 134, 144, 150, 161, 163, 201, 204, 228, 232, 244, 266, 311, 326], "ζ = 1": [19, 34, 34, 36, 55, 56, 57, 76, 113, 122, 123, 131, 143, 155, 155, 162, 204, 205, 228, 230, 245, 267, 311, 328]}, "(0, ζ, 0)": {"ζ = 0": [0, 0, 0, 18, 41, 48, 64, 86, 87, 126, 128, 131, 149, 154, 156, 164, 206, 208, 225, 227, 234, 262, 312, 315], "ζ = 1/4*": [16, 20, 21, 32, 52, 54, 64, 87, 88, 124, 126, 131, 148, 155, 157, 164, 203, 206, 221, 232, 241, 258, 313, 315], "ζ = 1/2*": [21, 30, 31, 42, 63, 63, 76, 83, 91, 123, 123, 133, 147, 157, 158, 164, 198, 201, 218, 235, 250, 254, 314, 317], "ζ = 3/4*": [22, 34, 34, 40, 60, 67, 68, 79, 106, 122, 125, 137, 145, 156, 158, 163, 198, 199, 216, 235, 240, 266, 314, 320], "ζ = 1": [23, 31, 33, 38, 57, 58, 71, 77, 114, 121, 127, 140, 145, 155, 159, 163, 199, 200, 216, 234, 235, 271, 313, 321]}, "(0, 0, ζ)": {"ζ = 0": [0, 0, 0, 18, 41, 48, 64, 86, 87, 126, 128, 131, 149, 154, 156, 164, 206, 208, 225, 227, 234, 262, 312, 315], "ζ = 1/4*": [3, 15, 25, 25, 42, 50, 63, 84, 87, 127, 129, 130, 149, 154, 156, 165, 203, 206, 221, 229, 240, 261, 314, 316], "ζ = 1/2": [8, 27, 35, 39, 47, 61, 62, 80, 88, 128, 129, 131, 151, 155, 155, 166, 200, 204, 217, 233, 249, 260, 317, 320], "ζ = 3/4*": [6, 32, 40, 41, 54, 59, 75, 83, 88, 119, 133, 133, 150, 155, 157, 168, 195, 199, 215, 233, 257, 258, 319, 320], "ζ = 1": [6, 34, 40, 43, 58, 58, 71, 88, 97, 110, 133, 134, 151, 154, 157, 169, 194, 197, 215, 234, 257, 260, 320, 321]}}, "density_of_states": {"bin_width_cm-1": 20, "percent_of_modes": [1, 10, 10, 9, 4, 4, 10, 10, 7, 6, 5, 6, 5, 3, 0, 5, 3]}, "mean_frequency_cm-1": 146, "mean_frequency_by_element_cm-1": {"Cu": 112, "Hg": 54, "Ge": 184, "Te": 120, "S": 233}, "debye_temperature_of_the_mean_frequency_K": 280, "widest_gap_cm-1": 40, "branch_groups": [{"branches": 16, "range_cm-1": [0, 169], "kinetic_energy_percent": {"Cu": 35, "Te": 33, "Hg": 19}}, {"branches": 2, "range_cm-1": [192, 208], "kinetic_energy_percent": {"S": 55, "Ge": 21, "Te": 17}}, {"branches": 4, "range_cm-1": [215, 271], "kinetic_energy_percent": {"S": 66, "Ge": 19}}, {"branches": 2, "range_cm-1": [311, 328], "kinetic_energy_percent": {"S": 71, "Ge": 28}}], "zero_point_energy_meV_per_atom": 27.2, "vibrational_free_energy_meV_per_atom": {"50 K": 26, "100 K": 19, "200 K": -6, "298 K": -43, "600 K": -198, "1000 K": -463}, "vibrational_entropy_J_per_K_mol_atoms": {"50 K": 7.7, "100 K": 17.1, "200 K": 30.9, "298 K": 40.1, "600 K": 57.1, "1000 K": 69.7}, "isochoric_heat_capacity_J_per_K_mol_atoms": {"50 K": 10.0, "100 K": 17.2, "200 K": 22.2, "298 K": 23.6, "600 K": 24.6, "1000 K": 24.8}, "isochoric_specific_heat_at_298_K_J_per_g_K": 0.263, "mean_on_site_force_constant_N_per_m": {"Cu": 57, "Hg": 60, "Ge": 179, "Te": 133, "S": 112}, "rms_displacement_along_one_axis_at_298_K_Å": null, "rms_displacement_along_one_axis_at_0_K_Å": null, "rms_displacement_by_axis_at_298_K_Å": null}, "structure": {"cell": {"a": 8.285, "b": 8.332, "c": 11.199}, "sites": [["Cu", "8b", 0.25, 0.25, 0], ["Hg", "4a", 0, 0, 0.2197], ["Ge", "4a", 0, 0, 0.7109], ["Te", "8c", 0, 0.2322, 0.8642], ["S", "8d", 0.2231, 0, 0.5901]], "relaxed_in": "r²SCAN", "starting_structure": "a calculated one from the Open Quantum Materials Database"}, "ground_state": {"method": "r²SCAN", "program": "dft", "energy_above_hull_meV_per_atom": 81, "magnetic_order": "none"}, "notes_on_the_results": {"notes": ["For the interpolation, each force constant is shared among its pair's periodic images, with weights that fall as the seventh power of their distance, and the shares are then adjusted to meet Born and Huang's conditions of rotational invariance and zero stress. That leaves the modes at the superlattice's own wavevectors as they were calculated.", "Calculated apart, the lowest mode is 8 cm⁻¹ at q = (0, 0, 1/2), where the interpolation gives 5.", "The zone's boundary is listed only where a wave doubles the cell. The softest mode there has 79% of its kinetic energy on Hg, and moves the atoms mostly along a. Hg moves furthest.", "A mode at Γ or on the zone's boundary is too soft, beside the calculation's noise, to be sure of its frequency or that it's real, so the displacements are unsettled and may be far off, and the sums at 50 to 200 K are less sure than the rest.", "It's calculated as a metal, without LO–TO splitting, so if the real crystal has a gap, the top of each band of modes may be too low.", "The dispersion's lines are in the reciprocal axes of the conventional cell, and run from Γ up to the wave that doubles the primitive cell. A point with * is interpolated, which is least sure for the lowest branches, and can make a real mode imaginary, or an imaginary one real."]}, "run_times": {"this_property": ["r²SCAN single point, 2 runs (8 atoms): 52 s (576 k-points) and 54 s (480 k-points) on 4 vCPUs (AMD EPYC).", "r²SCAN single point, 85 runs: from 24 s (8 atoms, 576 k-points) to 2.9 min (16 atoms, 576 k-points) on 16 vCPUs (AMD EPYC), summing to 89 min.", "phonopy, phonon spectrum and thermal properties from given force constants (8 atoms): 1 s on 4 vCPUs (AMD EPYC).", "phonopy, phonon spectrum and thermal properties from given force constants (8 atoms): 1 s on 1 vCPU (Intel Xeon).", "phonopy, phonon density of states from given force constants (8 atoms): 1 s on 1 vCPU (Intel Xeon).", "phonopy, phonon dispersion from given force constants (8 atoms): 1 s on 1 vCPU (Intel Xeon).", "Together these used 24 vCPU-hours."]}}